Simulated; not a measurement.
{"formula": "BaCa(CO3)2", "space_group": "P321", "property": "point defect", "of": {"defect": "La on Ca's site"}, "method": {"name": "HSE06 supercell at one k-point, with the atoms held where r²SCAN left them after a search in PBEsol, and corrected for its size", "program": "VASP 6.6.1, with our DFT code for the band gap and the permittivities, and pydefect 0.10.1 for the correction"}, "notes": ["Charges from +1 to −1 were calculated, in a supercell of 90 atoms whose images lie 10.6 Å apart. There, at one mean-value k-point, away from Γ, VASP relaxed eleven defect structures with PBEsol, and then, with r²SCAN, the best at each charge that the defect held. A relaxation stops, often at its first step in the second functional, once it is predicted to gain under 4 meV more in the first or 8 meV in the second, and that gain is counted. One that runs out of steps may have up to 50 meV left. The size correction (after Kumagai and Oba) uses a static permittivity of 7.0 to 7.9 by axis.", "Where La has a partly filled d or f shell, its levels are less sure, since its structures and spins come from semilocal functionals, and a hybrid too can misplace such a shell.", "This La has its usual valence at a charge of +1, so at −1 the last electrons may be trapped on the host's atoms beside it. Only the nearest neighbours are listed, so longer bonds may be left out.", "The remaining notes are on the crystal's structure and ground state.", "The gap in r²SCAN is typically 20 to 30% too narrow, by our tests."], "caution": "Some of these results are doubtful; see the notes after them.", "structure": {"cell": {"a": 8.69, "c": 6.125}, "sites": [["Ba", "3e", 0.3122, 0, 0], ["Ca", "3f", 0.6387, 0, 0.5], ["C", "2c", 0, 0, 0.2656], ["C", "2d", "1/3", "2/3", 0.1833], ["C", "2d", "1/3", "2/3", 0.6439], ["O", "6g", 0.0051, 0.8547, 0.2593], ["O", "6g", 0.1791, 0.6539, 0.1807], ["O", "6g", 0.1902, 0.5139, 0.6401]], "relaxed_in": "r²SCAN", "starting_structure": "a measured one from the Crystallography Open Database"}, "values": {"host_band_gap_eV": 6.1, "stable_charges": [1, -1], "transition_levels": [{"charges": "+1/-1", "above_valence_band_eV": 4.27, "below_conduction_band_eV": 1.83}]}, "ground_state": {"method": "r²SCAN", "program": "our DFT code", "energy_above_hull_meV_per_atom": 0, "magnetic_order": "none"}, "notes_on_the_results": {"notes": ["VASP then ran HSE06 on three of the defect's structures and on the perfect cell, with the atoms held. Those are the states that were stable in r²SCAN or might become so, with any other spin that lay lowest in PBEsol but that neither of the two could hold, and the hybrid hasn't tested any other charge. The valence-band top is the perfect cell's highest level, moved by r²SCAN's step from its k-point to the true top, and the gap of 6.1 eV is HSE06's by our DFT code.", "As the Fermi level rises through the gap, the defect's charge goes from +1 to −1. (+1/−1) lies 4.27 eV above the valence-band top and 1.83 eV below the conduction-band bottom. It takes more than one electron at once (negative U), and there the charge 0 lies 0.84 eV higher.", "Counting from the valence-band top, the study from r²SCAN's energies, in the same gap, has (+1/−1) at 4.16 eV.", "At a charge of +1, it has 8 O at 2.38 to 2.60 Å, where Ca had 8 O at 2.37 to 2.58 Å. At a charge of −1, it has 8 O at 2.24 to 2.65 Å, where Ca had 8 O at 2.37 to 2.58 Å.", "HSE06 often makes so wide a gap too narrow, by a few tenths of an eV or, in the widest, by over 2 eV, so levels may lie further from one edge or both than is given, and one just inside the true gap may be missed.", "Another form of this crystal is 3 meV per atom lower, so this one may be unstable to a distortion that this supercell can't hold."], "on_the_method": {"known_error": "Twenty donors' levels were 0.13 eV from measured ones on average, but the eight deeper than 0.1 eV were 0.3 off and the worst 1.2."}}, "run_times": {"this_property": ["Our DFT code, r²SCAN single point (30 atoms, 36 k-points): 22 s on 4 vCPUs (AMD EPYC).", "Our DFT code, HSE06 single point (30 atoms, 18 k-points): 71 s on 16 vCPUs (AMD EPYC).", "Our DFT code, r²SCAN single point with band energies (30 atoms, 60 k-points, bands at 4 k-points): 23 s on 4 vCPUs (AMD EPYC).", "Our DFT code, r²SCAN DFPT Γ-point phonons, permittivity and Born charges with their ground state (30 atoms, 36 k-points, further k-points of its own for the field's response): 93 s on 16 vCPUs (AMD EPYC).", "pydefect, finite-size charge corrections, 12 runs: 2 to 3 s each on 4 vCPUs, summing to 26 s.", "Its runs, timed or not, include those on the perfect crystal, and the semilocal search for the defect's structures."]}}